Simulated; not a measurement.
{"property": "hyperfine couplings of a paramagnetic defect, as ESR and ENDOR would see them", "host": "monoclinic ZrO₂", "formula": "ZrO2", "defect": "Ca on a site of Zr next to F on a site of O", "symbol": "Ca_Zr–F_O", "charge": 0, "spin_S": "1/2", "lies_on": "site 2 of O's 2 kinds (3 Zr at a mean 2.09 Å in the crystal)", "method": "Every coupling is calculated by DFT, and not measured, in the plane-wave PAW program VASP 6.6.1 (a patched build), with the tensors as in Szász, Hornos, Marsman and Gali (Phys. Rev. B 88, 075202). Each is under its method's name: the screened hybrid HSE06; DD-PBE0, an unscreened hybrid with a share of 1/ε∞ = 0.206 of exact exchange (with ε∞ from r²SCAN in our DFT code); the meta-GGA r²SCAN; or the GGA PBEsol. With less exact exchange a trapped carrier tends to spread further. The cell has 144 sites, on r²SCAN's lattice from our DFT code, with the Γ point alone, a cutoff of 400 eV and the PAW files Ca_sv_GW, F, O and Zr_sv_GW. The starting structure and the spin came from an earlier search over sites, shapes and spins, in r²SCAN and HSE06 in our DFT code. HSE06 relaxed it at that spin, aiming at forces under 0.05 eV/Å. Each method was then made self-consistent at that one structure and spin, from HSE06's orbitals. The contact term includes VASP's perturbative term for the core's polarisation at F and O, which VASP finds with a GGA's potential in every method. It leaves out the frozen core's polarisation at Ca and Zr. The calculation is scalar-relativistic, with no spin–orbit coupling, and so has no g shift and no orbital term. It has no vibrations either. Nuclear spins, moments and abundances are from EasySpin's table, after Stone (IAEA INDC(NDS)-0658 and 0650).", "lab_check": "For nuclei other than transition-metal guests' own, the method passed its check against 73 measured couplings of 45 centres: HSE06's median error in a coupling's size was 7%, with 65 within 30%. DD-PBE0's was 7%, r²SCAN's 10% and PBEsol's 19%. HSE06's median error in 16 measured quadrupole couplings' sizes was 8%, and 58 of 71 centres had the point group of their source's model. Signs weren't checked, and many of the measured values were read from abstracts or from others' tables. Another 8 measured centres have no finished calculation.", "known_error": "In tests in HSE06 on a few centres, the largest coupling of the atom with the most spin changed by up to 7% in a cell twice as large (5 centres, in SiC, AlN, Si₃N₄ and HfO₂), by up to 3% with a higher cutoff and finer grids (9 centres), and by under 1% when relaxed further (10). In the first two of those tests, weaker couplings changed by up to 11% and 6%. All of those were at the Γ point. For five more centres in smaller cells of InGaZnO₄, In₂O₃ and ZnO, three of them at a mean-value point, the higher cutoff and finer grids changed none by over 4%. In narrower gaps the spin reaches further, and the errors are larger: for Se⁺ in Si, in PBEsol, 512 sites on a mesh changed the nearest Si's coupling by about 20%, and a weaker one by over a factor of two. Each PAW file was tested on a few small radicals or free ions, against all-electron X2C in PySCF in the same functional, with the coupling's operator by our own code. Each isotope below has VASP's error in a for the worst test with s-like spin, and for the worst with pure p or d spin, whose a comes from polarisation alone, where there was such a test. Those errors are percentages of the all-electron HSE06 value, and a positive one lies on the side away from zero. With p or d spin, much of r²SCAN's and PBEsol's difference from HSE06 in a is this error in the core's treatment, so b and the atoms' spins compare the functionals more fairly. The field gradients weren't tested in that way. Quadrupole couplings of B, Zn, Ga, Ge and In may be somewhat off. Searching 61 defects again, with three times the random moves, found a lower state at 7 of their 183 stable charges (4%).", "definitions": "Couplings are for H = S·A·I, with the state's whole spin S, and include the sign of the isotope's magnetic moment. The isotropic part a is the contact term. The axial part b is half of the dipolar principal value of largest size, so an axial tensor has a + 2b along its axis and a − b across it. At g = 2, 28.0 MHz splits a line by 1 mT. Vzz is the electric field gradient's principal value of largest size, and η is |Vxx − Vyy|/|Vzz|. In the methods other than HSE06, b and Vzz are from the principal values whose axes lie nearest to HSE06's. An atom's spin is the net spin, in electrons, of all the space that is nearer to it than to any other atom, so a vacancy's is shared among its neighbours. The parts by angular momentum are those within its PAW sphere, which misses much of a diffuse orbital and can take in some of a neighbour's. Places are in Å from the defect's middle. They and the axes are in the Cartesian frame of the primitive cell below. A small v is a vacancy.", "notes": ["In the search this charge was never the lowest, at any Fermi level in the gap, so it would be seen only out of equilibrium, as after light or irradiation.", "A small a of Zr is rough, and wasn't used in finding the point group. The couplings were calculated with VASP's fine grid doubled. "], "structure_in_HSE06": {"in_words": "One Ca lies on a 7-fold site of Zr, with 1 F at 2.23 Å and 6 O at 2.26 to 2.40 Å. One F lies on a 3-fold site of O, with 2 Zr at 2.11 to 2.25 Å, 1 Ca at 2.23 Å and 2 O at 2.50 to 2.62 Å. Those two atoms are 2.23 Å apart.", "atoms_as_element_x_y_z_spin": ["Ca 0.65 0.83 -0.38 0.01", "F -0.65 -0.83 0.38 0.00", "Zr -2.40 -1.96 0.06 0.00", "Zr 0.23 -1.47 2.34 0.00", "O 1.37 2.33 1.15 0.00", "O -0.19 0.02 -2.35 0.01", "O 1.82 2.39 -1.62 0.00", "O 2.28 -0.45 -1.42 0.00", "O -1.48 1.80 -0.67 0.61", "O 1.74 -0.39 1.37 0.00", "O -1.53 -2.56 1.94 0.00", "O -0.99 0.05 2.98 0.00", "O -1.10 -3.36 -0.66 0.00", "O -2.98 -0.46 -1.35 0.00", "O -3.39 -0.33 1.30 0.00", "O 1.27 -3.00 1.06 0.00", "O -3.37 2.25 -1.56 0.36"]}, "spin_on_all_atoms_by_element": {"HSE06": {"Ca": 0.01, "F": 0.0, "O": 1.01, "Zr": -0.03}, "DD-PBE0": {"Ca": 0.01, "F": 0.0, "O": 1.01, "Zr": -0.03}, "r²SCAN": {"Ca": 0.01, "F": 0.0, "O": 1.01, "Zr": -0.03}, "PBEsol": {"Ca": 0.01, "F": 0.0, "O": 1.0, "Zr": -0.02}}, "isotopes": {"⁴³Ca": {"I": "7/2", "γ/2π_MHz/T": -2.869, "Q_barn": -0.0408, "natural_abundance_percent": 0.135, "tests_on_radicals": {"with s-like spin": {"all_electron_a_in_HSE06_MHz": -299, "VASP's_error_percent": {"HSE06": 2, "r²SCAN": 3, "PBEsol": 3}}, "VASP's_error_in_b_in_HSE06_percent": -3}}, "¹⁹F": {"I": "1/2", "γ/2π_MHz/T": 40.078, "natural_abundance_percent": 100.0, "tests_on_radicals": {"with s-like spin": {"all_electron_a_in_HSE06_MHz": 999, "VASP's_error_percent": {"HSE06": -1, "r²SCAN": 7, "PBEsol": 0}}, "with pure p spin": {"all_electron_a_in_HSE06_MHz": 153, "VASP's_error_percent": {"HSE06": 32, "r²SCAN": 205, "PBEsol": 59}}, "VASP's_error_in_b_in_HSE06_percent": 1}}, "¹⁷O": {"I": "5/2", "γ/2π_MHz/T": -5.774, "Q_barn": -0.0256, "natural_abundance_percent": 0.038, "tests_on_radicals": {"with s-like spin": {"all_electron_a_in_HSE06_MHz": -275, "VASP's_error_percent": {"HSE06": 3, "r²SCAN": 15, "PBEsol": 6}}, "with pure p spin": {"all_electron_a_in_HSE06_MHz": -58.8, "VASP's_error_percent": {"HSE06": 5, "r²SCAN": 69, "PBEsol": 19}}, "VASP's_error_in_b_in_HSE06_percent": 2}}, "⁹¹Zr": {"I": "5/2", "γ/2π_MHz/T": -3.975, "Q_barn": -0.176, "natural_abundance_percent": 11.22, "tests_on_radicals": {"with pure d spin": {"all_electron_a_in_HSE06_MHz": 241, "VASP's_error_percent": {"HSE06": 16, "r²SCAN": 58}}, "with s-like spin": {"all_electron_a_in_HSE06_MHz": -255, "VASP's_error_percent": {"HSE06": -12, "r²SCAN": -9, "PBEsol": -10}}, "VASP's_error_in_b_in_HSE06_percent": 0}}}, "about_the_shells": "No symmetry was imposed on the runs. The approximate point group has those of the crystal's operations that keep the nearby atoms within 0.07 Å (0.2 Å in a flexible network, if its bonds match), and the main spins and their couplings within 15%, in HSE06 or on a mesh if one was run. Spins and tensors are averaged over it, since the supercell and its k-point often have less symmetry than the defect. Where they split like nuclei by more than that, the group found is too low. A shell is the nuclei of one element that lie about as far from the defect's middle and whose principal values match within about 5% of the largest, by symmetry or by chance. Its values are their mean, and its place, neighbours and axis are those of one of them. Only the defect's own atoms, those with the most spin and the most strongly coupled are given, and none that lies nearly as close to the defect's image in the next cell. The values are for one frozen structure, whose spin can be gathered on fewer atoms than ESR finds. A real centre that hops or tunnels between like distortions shows their average, and one on another of the host's sites may differ.", "approximate_point_group": "C1", "shells": [{"nucleus": "⁴³Ca", "count": 1, "role": "the defect's own", "place_Å": "0.65 0.83 -0.38", "from_the_nearest_atom_with_the_most_spin_Å": 2.36, "neighbours": "1 F at 2.23 Å and 6 O at 2.26 to 2.40 Å", "spin_on_each_atom": {"HSE06": 0.015, "DD-PBE0": 0.015, "r²SCAN": 0.014, "PBEsol": 0.015}, "spin_in_its_sphere_in_HSE06": {"s": 0.004, "p": 0.004, "d": 0.006}, "isotropic_a_MHz": {"HSE06": -10.6, "DD-PBE0": -10.4, "r²SCAN": -10.3, "PBEsol": -8.23}, "axial_b_MHz": {"HSE06": -2.46, "DD-PBE0": -2.46, "r²SCAN": -2.57, "PBEsol": -2.49}, "principal_values_in_HSE06_MHz": [-15.5, -8.11, -8.09], "axis_of_b_in_HSE06": "0.88 -0.48 0.05", "quadrupole_coupling_eQVzz/h_MHz": {"HSE06": 3.15, "DD-PBE0": 3.12, "r²SCAN": 3.08, "PBEsol": 2.89}, "η_in_HSE06": 0.91}, {"nucleus": "¹⁹F", "count": 1, "role": "the defect's own", "place_Å": "-0.65 -0.83 0.38", "from_the_nearest_atom_with_the_most_spin_Å": 2.95, "neighbours": "2 Zr at 2.11 to 2.25 Å and 1 Ca at 2.23 Å", "spin_on_each_atom": {"HSE06": 0.0, "DD-PBE0": 0.0, "r²SCAN": 0.001, "PBEsol": 0.001}, "isotropic_a_MHz": {"HSE06": -0.23, "DD-PBE0": -0.23, "r²SCAN": -0.38, "PBEsol": -0.66}, "core's_part_of_a_in_HSE06_MHz": -0.62, "axial_b_MHz": {"HSE06": 2.92, "DD-PBE0": 2.95, "r²SCAN": 2.97, "PBEsol": 3.25}, "principal_values_in_HSE06_MHz": [5.6, -3.24, -3.06], "axis_of_b_in_HSE06": "-0.31 0.90 -0.30"}, {"nucleus": "¹⁷O", "count": 1, "role": "the one with the most spin in HSE06", "place_Å": "-1.48 1.80 -0.67", "neighbours": "2 Zr at 2.06 to 2.14 Å, 1 O at 2.13 Å and 1 Ca at 2.36 Å", "spin_on_each_atom": {"HSE06": 0.614, "DD-PBE0": 0.601, "r²SCAN": 0.575, "PBEsol": 0.512}, "spin_in_its_sphere_in_HSE06": {"s": 0.01, "p": 0.518}, "isotropic_a_MHz": {"HSE06": -47.3, "DD-PBE0": -43.4, "r²SCAN": -79.6, "PBEsol": -30.5}, "core's_part_of_a_in_HSE06_MHz": 83.5, "axial_b_MHz": {"HSE06": -96.9, "DD-PBE0": -94.9, "r²SCAN": -91.2, "PBEsol": -78.5}, "principal_values_in_HSE06_MHz": [-241, 50.5, 48.7], "axis_of_b_in_HSE06": "0.91 -0.14 0.40", "quadrupole_coupling_eQVzz/h_MHz": {"HSE06": -10.7, "DD-PBE0": -10.4, "r²SCAN": -9.66, "PBEsol": -8.15}, "η_in_HSE06": 0.24}, {"nucleus": "¹⁷O", "count": 1, "place_Å": "-3.37 2.25 -1.56", "from_the_nearest_atom_with_the_most_spin_Å": 2.13, "neighbours": "1 O at 2.13 Å and 4 Zr at 2.22 to 2.35 Å", "spin_on_each_atom": {"HSE06": 0.358, "DD-PBE0": 0.362, "r²SCAN": 0.36, "PBEsol": 0.354}, "spin_in_its_sphere_in_HSE06": {"s": 0.011, "p": 0.307}, "isotropic_a_MHz": {"HSE06": -68.3, "DD-PBE0": -64.4, "r²SCAN": -82.8, "PBEsol": -48.5}, "core's_part_of_a_in_HSE06_MHz": 50.1, "axial_b_MHz": {"HSE06": -58.4, "DD-PBE0": -58.8, "r²SCAN": -58.4, "PBEsol": -55.2}, "principal_values_in_HSE06_MHz": [-185, -10.2, -9.55], "axis_of_b_in_HSE06": "0.89 -0.14 0.44", "quadrupole_coupling_eQVzz/h_MHz": {"HSE06": -5.71, "DD-PBE0": -5.78, "r²SCAN": -5.68, "PBEsol": -5.4}, "η_in_HSE06": 0.03}, {"nucleus": "⁹¹Zr", "count": 1, "place_Å": "-2.35 3.46 0.18", "from_the_nearest_atom_with_the_most_spin_Å": 2.06, "neighbours": "7 O at 2.04 to 2.35 Å", "spin_on_each_atom": {"HSE06": -0.018, "DD-PBE0": -0.017, "r²SCAN": -0.016, "PBEsol": -0.012}, "spin_in_its_sphere_in_HSE06": {"s": -0.003, "p": -0.001, "d": -0.013}, "isotropic_a_MHz": {"HSE06": 16.5, "DD-PBE0": 15.6, "r²SCAN": 13.4, "PBEsol": 11.3}, "axial_b_MHz": {"HSE06": -1.02, "DD-PBE0": -1.05, "r²SCAN": -1.13, "PBEsol": -1.34}, "principal_values_in_HSE06_MHz": [18.3, 16.7, 14.4], "axis_of_b_in_HSE06": "-0.66 0.72 -0.23", "quadrupole_coupling_eQVzz/h_MHz": {"HSE06": 25.3, "DD-PBE0": 25.4, "r²SCAN": 25.6, "PBEsol": 25.7}, "η_in_HSE06": 0.38}, {"nucleus": "⁹¹Zr", "count": 1, "place_Å": "-4.10 3.81 -2.99", "from_the_nearest_atom_with_the_most_spin_Å": 4.03, "neighbours": "7 O at 2.05 to 2.30 Å", "spin_on_each_atom": {"HSE06": 0.006, "DD-PBE0": 0.007, "r²SCAN": 0.006, "PBEsol": 0.008}, "spin_in_its_sphere_in_HSE06": {"s": 0.001, "p": 0.002, "d": 0.002}, "isotropic_a_MHz": {"HSE06": -9.32, "DD-PBE0": -9.06, "r²SCAN": -7.7, "PBEsol": -5.39}, "axial_b_MHz": {"HSE06": -3.84, "DD-PBE0": -3.99, "r²SCAN": -4.28, "PBEsol": -4.77}, "principal_values_in_HSE06_MHz": [-17.0, -5.53, -5.43], "axis_of_b_in_HSE06": "0.11 -0.68 0.73", "quadrupole_coupling_eQVzz/h_MHz": {"HSE06": 25.0, "DD-PBE0": 25.1, "r²SCAN": 24.8, "PBEsol": 25.0}, "η_in_HSE06": 0.91}, {"nucleus": "⁹¹Zr", "count": 1, "place_Å": "-1.83 1.10 -2.67", "from_the_nearest_atom_with_the_most_spin_Å": 2.14, "neighbours": "7 O at 1.99 to 2.35 Å", "spin_on_each_atom": {"HSE06": -0.013, "DD-PBE0": -0.012, "r²SCAN": -0.012, "PBEsol": -0.009}, "spin_in_its_sphere_in_HSE06": {"s": -0.003, "d": -0.011}, "isotropic_a_MHz": {"HSE06": 14.1, "DD-PBE0": 13.0, "r²SCAN": 10.5, "PBEsol": 8.64}, "axial_b_MHz": {"HSE06": -1.9, "DD-PBE0": -1.97, "r²SCAN": -2.16, "PBEsol": -2.65}, "principal_values_in_HSE06_MHz": [16.7, 15.3, 10.3], "axis_of_b_in_HSE06": "0.67 -0.14 0.73", "quadrupole_coupling_eQVzz/h_MHz": {"HSE06": -41.0, "DD-PBE0": -40.9, "r²SCAN": -40.4, "PBEsol": -40.1}, "η_in_HSE06": 0.11}, {"nucleus": "⁹¹Zr", "count": 1, "place_Å": "-4.51 0.71 -0.33", "from_the_nearest_atom_with_the_most_spin_Å": 3.24, "neighbours": "7 O at 2.05 to 2.27 Å", "spin_on_each_atom": {"HSE06": -0.003, "DD-PBE0": -0.003, "r²SCAN": -0.003, "PBEsol": -0.003}, "spin_in_its_sphere_in_HSE06": {"s": -0.001, "d": -0.002}, "isotropic_a_MHz": {"HSE06": 3.58, "DD-PBE0": 3.47, "r²SCAN": 3.69, "PBEsol": 3.64}, "axial_b_MHz": {"HSE06": 0.11, "DD-PBE0": 0.1, "r²SCAN": 0.16, "PBEsol": 0.11}, "principal_values_in_HSE06_MHz": [3.8, 3.53, 3.4], "axis_of_b_in_HSE06": "0.50 0.67 -0.55", "quadrupole_coupling_eQVzz/h_MHz": {"HSE06": -23.9, "DD-PBE0": -23.9, "r²SCAN": -23.6, "PBEsol": -23.3}, "η_in_HSE06": 0.17}], "agreement_between_methods": {"about": "Each is against HSE06. The overlap is 1 − Σ|s − s′|/Σ(|s| + |s′|) over all atoms, and is 1 where their spins are the same. The counts and the mean are over the shells above that have a principal value of 5 MHz or more in HSE06, and the mean is of the changes' sizes, in the principal value whose axis lies nearest to that of HSE06's largest. DD-PBE0 has nearly HSE06's share of exact exchange in this host, so their agreement is little test.", "DD-PBE0": {"overlap_of_the_atoms'_spins": 0.99, "shells_with_the_same_sign_of_a": "7 of 7", "same_strongest_shell": true, "mean_change_in_the_largest_principal_value_percent": 3}, "r²SCAN": {"overlap_of_the_atoms'_spins": 0.96, "shells_with_the_same_sign_of_a": "7 of 7", "same_strongest_shell": true, "mean_change_in_the_largest_principal_value_percent": 8}, "PBEsol": {"overlap_of_the_atoms'_spins": 0.9, "shells_with_the_same_sign_of_a": "7 of 7", "same_strongest_shell": true, "mean_change_in_the_largest_principal_value_percent": 18}}, "host_crystal": {"space_group": "P2_1/c", "primitive_cell_Å": ["5.1534 0.0000 -0.0098", "0.0000 5.2249 0.0000", "-0.8617 0.0000 5.2606"], "supercell_matrix": [[-1, -2, -1], [1, -2, 1], [-2, 1, 1]], "nearest_image_Å": 12.5}, "run_times": ["a rough start in PBEsol or PBEsol+U, an HSE06 relaxation, and the couplings in HSE06 and then in the three other methods, in VASP (144 atoms): 9,894 s on 16 vCPUs (AMD EPYC)."]}